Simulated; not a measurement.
{"formula": "Ir", "space_group": "Fm-3m", "property": "dilute substitutional solute", "of": {"solute": "Ge"}, "method": {"name": "r²SCAN supercell, relaxed in a fixed cell and corrected for its strain", "program": "dft", "known_error": "In pure non-magnetic metals, plain r²SCAN missed 22 measured heats of solution by 0.13 eV on average and up to 0.5, 32 changes of volume by 0.6 Å³ and up to 3.8, with transition metals' the worst, and 18 bindings with a vacancy by 0.07 eV and up to 0.2, and all three heats at saturation were 0.3 to 0.7 eV too high."}, "notes": ["One atom of Ge took the place of one of Ir in a supercell of 48 atoms that repeats every 9.4 Å, and the atoms were relaxed in the fixed cell.", "No site between the atoms was calculated. Each relaxation kept its starting symmetry, so a lower form with less would have been missed. Zero-point motion and the entropy of vibrations are left out.", "The values leave out spin–orbit coupling."], "caution": "The crystal's structure or ground state is in some doubt; see the notes after the results.", "values": {"replaces": "Ir", "heat_of_solution_from_its_element_eV": 0.44, "heat_of_solution_at_saturation_eV": 1.11, "change_of_volume_Å3_per_solute_atom": 0.2, "strongest_binding_with_a_neighbouring_vacancy_eV": 0.21}, "structure": {"cell": {"a": 3.844}, "sites": [["Ir", "4a", 0, 0, 0]], "relaxed_in": "r²SCAN", "starting_structure": "a measured one from the Crystallography Open Database"}, "ground_state": {"method": "r²SCAN", "program": "dft", "energy_above_hull_meV_per_atom": 0, "magnetic_order": "none"}, "notes_on_the_results": {"notes": ["Its heat of solution is 0.44 eV, counted from Ge (space group Fd-3m). At saturation the heat is 1.11 eV, with a chemical potential, counted from the element at 0 K, of −0.67 eV for Ge, in equilibrium with solid IrGe from the Materials Project. The higher that is, the less dissolves.", "Relaxing moves the nearest atoms: 12 Ir by under 0.01 Å on average. By the cell's stress and the host's bulk modulus, each atom of Ge would hardly change the crystal's volume, by 0.2 Å³. No moment was put on the solute.", "Its binding energy with a vacancy of Ir at 2.72 Å is 0.21 eV, so they attract. There the Ge moves 0.25 Å towards the empty site. That is counted from the solute and the vacancy in cells of their own, with every cell corrected for its strain.", "The remaining notes are on the crystal's structure and ground state.", "Learned potentials relaxed some other structures of this formula and put them higher, and DFT didn't calculate them, so one may still be lower."]}, "run_times": {"this_property": ["Choice of a supercell: 4 s on 16 vCPUs (AMD EPYC).", "r²SCAN single point, 3 runs (1 atom, 10,368 k-points): 27 to 28 s each on 4 vCPUs (AMD EPYC), summing to 82 s.", "r²SCAN single point, 6 runs: from 50 s (48 atoms, 3×3×3 k-mesh, spin-polarised) to 4.3 min (47 atoms, 6×6×6 k-mesh) on 16 vCPUs (AMD EPYC), summing to 14 min.", "r²SCAN relaxation in a fixed cell, 6 runs (3×3×3 k-mesh): from 28 s (48 atoms, 4 steps) to 87 s (47 atoms, 5 steps) on 16 vCPUs (AMD EPYC), summing to 4.4 min.", "Together these used 5.1 vCPU-hours.", "Its runs, timed or not, include those on the perfect crystal, but not any shared ones behind its elements' energies and its competing phases."]}}